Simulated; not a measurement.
{"formula": "Sr3Al2P4", "space_group": "C2/c", "property": "Seebeck coefficient against doping and temperature", "of": {"carriers": "electrons"}, "method": {"name": "Boltzmann equation at a constant relaxation time, on r²SCAN's bands with spin–orbit coupling", "program": "The DFT code and BoltzTraP2 26.3.1"}, "notes": ["BoltzTraP2 interpolated the bands from 188 k-points that symmetry leaves distinct, and misses further points near the edges by about 2 meV.", "Each mass is that of one parabolic band with as many electrons and the same conductivity or Seebeck coefficient.", "The values without an axis are for grains of all orientations side by side. In so low a symmetry the axes are the conductivity's principal ones, which are found anew at each doping and temperature.", "While one sign of carrier conducts, the coefficient depends on how the relaxation time changes with energy, and not on its length. The second set of values has scattering in proportion to the density of states, which in doped crystals missed measurements by more, nearly always falling short, and sometimes had the wrong sign.", "Doping only moves the Fermi level in the static crystal's bands, which is crude at 10²¹ per cm³. Phonon drag and polarons are left out, and whether the crystal can be so doped or so heated isn't calculated.", "The remaining notes are on the crystal's structure and ground state.", "The gap in r²SCAN is typically 20 to 30% too narrow, by our tests."], "caution": "Some of these results are doubtful; see the notes after them.", "values": {"net_doping_per_cm3": [1e+18, 1e+19, 1e+20, 1e+21], "seebeck_coefficient_microvolt_per_K": {"300 K": [-465, -270, -111, -64], "600 K": [-590, -394, -218, -102], "900 K": [-673, -476, -288, -130]}, "seebeck_coefficient_with_scattering_by_density_of_states_microvolt_per_K": {"300 K": [-410, -218, -56, -15], "600 K": [-498, -302, -118, -19], "900 K": [-564, -366, -176, -41]}, "seebeck_coefficient_by_axis_microvolt_per_K": {"best conducting": {"300 K": [-460, -266, -104, -62], "600 K": [-575, -379, -214, -99], "900 K": [-668, -471, -283, -125]}, "second": {"300 K": [-459, -265, -107, -74], "600 K": [-584, -389, -202, -110], "900 K": [-658, -461, -275, -138]}, "third": {"300 K": [-488, -293, -132, -54], "600 K": [-626, -430, -250, -95], "900 K": [-702, -504, -311, -125]}}, "conductivity_over_relaxation_time_1e18_per_ohm_m_s": {"300 K": [0.037, 0.37, 3.4, 28], "600 K": [0.033, 0.33, 3.1, 25], "900 K": [0.028, 0.28, 2.7, 22]}, "conductivity_over_relaxation_time_by_axis_1e18_per_ohm_m_s": {"best conducting": {"300 K": [0.047, 0.46, 4.2, 31], "600 K": [0.039, 0.38, 3.5, 28], "900 K": [0.031, 0.31, 3.0, 24]}, "second": {"300 K": [0.045, 0.44, 3.9, 29], "600 K": [0.038, 0.38, 3.5, 26], "900 K": [0.03, 0.3, 2.9, 23]}, "third": {"300 K": [0.019, 0.2, 2.2, 23], "600 K": [0.022, 0.22, 2.3, 21], "900 K": [0.022, 0.22, 2.2, 18]}}, "undoped_seebeck_coefficient_microvolt_per_K": {"900 K": 126}, "undoped_seebeck_coefficient_with_scattering_by_density_of_states_microvolt_per_K": {"900 K": 378}, "undoped_seebeck_coefficient_by_axis_microvolt_per_K": {"best conducting": {"900 K": 472}, "second": {"900 K": -296}, "third": {"900 K": -366}}, "undoped_conductivity_over_relaxation_time_1e18_per_ohm_m_s": {"900 K": 0.00022}, "undoped_conductivity_over_relaxation_time_by_axis_1e18_per_ohm_m_s": {"best conducting": {"900 K": 0.00037}, "second": {"900 K": 0.00017}, "third": {"900 K": 0.00011}}, "undoped_carriers_of_each_sign_per_cm3": {"900 K": 3300000000000000.0}, "fermi_level_above_the_conduction_band_bottom_eV": {"300 K": [-0.07, -0.01, 0.09, 0.27], "600 K": [-0.21, -0.09, 0.05, 0.25], "900 K": [-0.39, -0.21, -0.02, 0.22]}, "conductivity_mass_in_electron_masses": {"300 K": [0.76, 0.76, 0.82, 1.0], "600 K": [0.86, 0.86, 0.91, 1.1], "900 K": [1.0, 1.0, 1.1, 1.3]}, "seebeck_mass_in_electron_masses": {"300 K": [0.8, 0.8, 0.88, 2.2], "600 K": [1.1, 1.1, 1.2, 1.8], "900 K": [1.3, 1.4, 1.4, 1.7]}, "highest_power_factor_over_relaxation_time_1e10_W_per_m_K2_s": {"300 K": 12, "600 K": 27, "900 K": 38}, "doping_at_that_power_factor_per_cm3": {"300 K": 8e+20, "600 K": 7e+20, "900 K": 7e+20}, "seebeck_coefficient_at_that_power_factor_microvolt_per_K": {"300 K": -71, "600 K": -118, "900 K": -152}, "with_a_coefficient_of_at_least_100_microvolt_per_K": {"highest_power_factor_over_relaxation_time_1e10_W_per_m_K2_s": {"300 K": 4.4}, "doping_at_that_power_factor_per_cm3": {"300 K": 1e+20}, "seebeck_coefficient_at_that_power_factor_microvolt_per_K": {"300 K": -100}}, "gap_of_these_bands_eV": 1.63}, "structure": {"cell": {"a": 13.199, "b": 10.184, "c": 6.682, "beta": 91.21}, "sites": [["Sr", "4e", 0, 0.0983, 0.25], ["Sr", "8f", 0.1226, 0.3692, 0.5427], ["Al", "8f", 0.2051, 0.1231, 0.9197], ["P", "8f", 0.1186, 0.3225, 0.0237], ["P", "8f", 0.1608, 0.0789, 0.5789]], "relaxed_in": "r²SCAN", "starting_structure": "a calculated one from the Materials Project"}, "ground_state": {"method": "r²SCAN", "program": "dft", "energy_above_hull_meV_per_atom": 0, "magnetic_order": "none"}, "notes_on_the_results": {"notes": ["The bands have a gap of 1.63 eV, against a gap of 1.63 eV without spin–orbit coupling.", "Within 0.3 eV of their bottom, the conduction bands have minima at Γ (one valley) and at Γ (one valley, 0.14 eV higher).", "The undoped values hang on the gap, and the coefficient above all on the assumption that electrons and holes have the same relaxation time. At 900 K they hold only for a perfect crystal, since a real one's defects can outnumber so few carriers. At 900 K the coefficient can be tens of μV/K off, since the sums count no state over 18 kT from the Fermi level. At 300 and 600 K the gap is too wide for the sums to give them.", "The highest power factor is sought among the dopings of 10¹⁷ to 10²¹ per cm³ that give the coefficient the carriers' own sign, and leave the Fermi level within 0.5 eV of the gap. At 300 K its coefficient is under 100 μV/K in size, so the carriers' own conduction of heat would leave a poor thermoelectric.", "The remaining notes are on the crystal's structure and ground state.", "Learned potentials relaxed some other structures of this formula and put them higher, and DFT didn't calculate them, so one may still be lower."], "on_the_method": {"known_error": "In our only tests with gaps over 1 eV in r²SCAN, on three oxides and TiCoSb, whose gaps reach 2.2 eV, it fell short of all 14 measured coefficients, typically by a third."}}, "run_times": {"this_property": ["r²SCAN+SOC single point with band energies, 3 runs (18 atoms, 24 k-points): from 25 s (bands at 30 k-points) to 76 s (bands at 119 k-points) on 16 vCPUs (AMD EPYC), summing to 2.5 min.", "BoltzTraP2, band interpolation and Boltzmann transport (18 atoms, 14 bands, 188 irreducible k-points): 4 s on 4 vCPUs (AMD EPYC).", "BoltzTraP2, band interpolation and search for valleys (18 atoms, 14 bands, 188 irreducible k-points): 3 s on 4 vCPUs (AMD EPYC).", "Together these used 40 vCPU-minutes."]}}